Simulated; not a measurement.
{"formula": "Se2Br2", "space_group": "Aea2", "property": "orbital make-up of the electronic states", "method": {"name": "r²SCAN+rVV10, with Löwdin's projections of the states", "program": "our DFT code", "known_error": "In our tests on 61 crystals, our DFT code and VASP agreed within 0.05 eV on a centre and 1 point on a share nine times in ten, but another choice of orbitals often changes a share by 10 to 60% of itself, and typically moves a centre by 0.1 eV, or by 0.3 for an early metal's d and 0.7 for a metal's p."}, "notes": ["Our DFT code projects the states on free atoms' orbitals, made orthogonal by Löwdin's method, and our own script averages over energy, so counts and shares are approximate.", "A shell's centre is the mean energy of the middle 80% of its filled states, over all its element's atoms, and its marks are the means around their 10% and 90% points. Its count includes its share of the bonds, so a formally empty shell has one too.", "Energies are from the valence-band top, and states are counted down to −17 eV. A shell may have gaps between its marks, so its centre is a mean and needn't be a level. Weight in a distant band can pull a mark far out, and the centre too.", "The shares of the highest filled and the lowest empty state are means over any states that are degenerate with them. Those within 0.3 eV can differ, since a flatter band nearby can outweigh that state.", "The rest of the states lies in shells that aren't named, such as most elements' outer s, or in no orbital, as between the atoms.", "These states are calculated without spin–orbit coupling, which would split Br 4p and Se 4p."], "caution": "The crystal's structure or ground state is in some doubt; see the notes after the results.", "values": {"filled_shells": {"Se 4p": {"electrons_per_atom": 3.9, "centre_eV": -3.07, "lower_mark_eV": null, "upper_mark_eV": -0.4}, "Br 4p": {"electrons_per_atom": 5.2, "centre_eV": -2.23, "lower_mark_eV": -4.8, "upper_mark_eV": -0.6}}, "shares_within_0.3_eV_of_the_valence_band_top_percent": {"Se 4p": 50, "Br 4p": 48, "the rest": 2}, "shares_within_0.3_eV_of_the_conduction_band_bottom_percent": {"Se 4p": 54, "Br 4p": 39, "the rest": 8}, "shares_of_the_highest_filled_state_percent": {"Br 4p": 50, "Se 4p": 47, "the rest": 2}, "shares_of_the_lowest_empty_state_percent": {"Se 4p": 53, "Br 4p": 40, "the rest": 8}}, "structure": {"cell": {"a": 14.528, "b": 6.495, "c": 5.071}, "sites": [["Se", "8b", 0.0508, 0.132, 0], ["Br", "8b", 0.1684, 0.065, 0.3233]], "relaxed_in": "r²SCAN+rVV10", "starting_structure": "a measured one from the Crystallography Open Database"}, "ground_state": {"method": "r²SCAN+rVV10", "program": "our DFT code", "energy_above_hull_meV_per_atom": 1, "magnetic_order": "none"}, "notes_on_the_results": {"notes": ["Part of Se 4p lies far down, among the s bands, which pull its lower mark down to −7.7 eV, so that isn't given as a value.", "The remaining notes are on the crystal's structure and ground state.", "Its volume ends 5% smaller than in the measured structure from which it began. The calculation leaves out thermal and zero-point expansion.", "In our tests on crystals of molecules, so narrow a gap in r²SCAN+rVV10 was typically 25 to 40% narrower than HSE06's, which may itself be too narrow."]}, "run_times": {"this_property": ["Our DFT code, r²SCAN+rVV10 single point with density of states (8 atoms, 147 k-points, 784-point k-mesh for the density of states): 26 s on 16 vCPUs (AMD EPYC)."]}}